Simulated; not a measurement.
{"formula": "MgMnN2", "space_group": "R-3m", "property": "magnetic ordering temperature, exchange couplings and magnons", "method": {"name": "r²SCAN linear response, with a classical Monte Carlo", "program": "The DFT code and UppASD 6.0.2"}, "notes": ["These values belong to the calculated collinear order, which may well not be the real one, and another order would have others.", "The spins are turned slightly, with all the electrons free to relax, and the energy is mapped on E = −Σ J e·e over pairs of unit vectors, so a positive J favours parallel spins.", "The model leaves out anisotropy, which can hold a collinear order against a small gain.", "The Curie–Weiss temperature is much rougher than an ordering temperature, and can have the wrong sign where couplings compete.", "A coupling's neighbours are the number of such pairs that an atom of its first site has, on average.", "With the same couplings, quantum spins S would have mean-field and Curie–Weiss temperatures (S + 1)/S times as large as these classical ones.", "The remaining notes are on the crystal's structure and ground state.", "r²SCAN can choose the wrong magnetic order, or give one to a crystal that really has none."], "caution": "Some of these results are doubtful; see the notes after them.", "values": {"neel_temperature_K": null, "mean_field_temperature_K": null, "curie_weiss_temperature_K": -191, "model_keeps_the_order": false, "magnon_bandwidth_meV": null, "mean_spins_with_what_they_induce_μB": {"Mn": 2.89}, "chief_couplings": [{"pair": "Mn–Mn", "distance_Å": 2.92, "neighbours": 2, "spins": "opposed", "J_meV": -8.0}, {"pair": "Mn–Mn", "distance_Å": 2.92, "neighbours": 4, "spins": "half opposed", "J_meV": -3.3}, {"pair": "Mn–Mn", "distance_Å": 5.06, "neighbours": 6, "spins": "33% opposed", "J_meV": 0.7}, {"pair": "Mn–Mn", "distance_Å": 5.84, "neighbours": 6, "spins": "67% opposed", "J_meV": -3.3}, {"pair": "Mn–Mn", "distance_Å": 5.95, "neighbours": 6, "spins": "67% opposed", "J_meV": -0.7}, {"pair": "Mn–Mn", "distance_Å": 6.63, "neighbours": 6, "spins": "33% opposed", "J_meV": 0.21}, {"pair": "Mn–Mn", "distance_Å": 6.63, "neighbours": 6, "spins": "opposed", "J_meV": 0.14}, {"pair": "Mn–Mn", "distance_Å": 8.76, "neighbours": 2, "spins": "opposed", "J_meV": -0.47}, {"pair": "Mn–Mn", "distance_Å": 8.76, "neighbours": 4, "spins": "half opposed", "J_meV": -0.23}]}, "structure": {"cell": {"a": 2.92, "c": 14.7}, "sites": [["Mg", "3a", 0, 0, 0], ["Mn", "3b", 0, 0, 0.5], ["N", "6c", 0, 0, 0.2413]], "relaxed_in": "r²SCAN", "starting_structure": "a calculated one from the Materials Project"}, "ground_state": {"method": "r²SCAN", "program": "dft", "energy_above_hull_meV_per_atom": 0, "magnetic_order": "antiferromagnetic"}, "notes_on_the_results": {"notes": ["In this calculation it is an insulator.", "All of one atom's couplings add up to: Mn +27.5 meV. In such a sum each counts as positive where it favours this order. The model fades them out between 7 and 14 Å, and each sum is of the faded ones, though the chief couplings are given whole. Pairs that the crystal's symmetry relates have different couplings in this order, which no Heisenberg model on a rigid lattice would give. One cause may be that the order strains the cell, so that the pairs' lengths differ from those listed by up to 0.04 Å. The couplings are therefore averaged, and then add up to: Mn +19.1 meV. In the model, parallel spins lie 34 meV per spin above this order, with the structure held.", "Cooled in UppASD, the model ends in a spiral or canted state, 4.2 meV per spin below this order. That gain is 30.7% of the cooled state's energy. In that state the Mn–Mn pairs at 2.92 Å that are parallel in this order have a mean cosine of −0.45, and the Mn–Mn pairs at 2.92 Å that are opposed in this order have a mean cosine of −0.52. That is for the averaged couplings. With those that were calculated, a small turn lowers this order's energy markedly, so a canted state or another order may lie lower.", "In a classical Monte Carlo (UppASD) the cooled state orders at 55 K, against 106 K in mean field. Since that state isn't the collinear order that was calculated, neither of its temperatures is given as a value. Couplings from small turns may not hold so far from the calculated order, so they suggest only that turning some spins would lower it. In two directions or three the order has next to no stiffness against a slow twist, since its couplings are weak there, or cancel. The Monte Carlo's figure then rests on what little holds the order together, and on the shape of the sample that was simulated, so it isn't given as a value. Whether and where the real crystal orders would also depend on quantum fluctuations and on the anisotropy, which is left out.", "The response is on a k-mesh of 144 points, with a smearing of 0.05 eV.", "For Cr, Mn, Fe and Ni, r²SCAN's couplings are usually too strong (judging by Alaei et al., arXiv:2504.15764). Classical spins order too low, which partly hides that in the temperature.", "The remaining notes are on the crystal's structure and ground state.", "A non-collinear magnetic order, of which none was calculated, is likely to be lower.", "In its magnetic order, a distortion strains the crystal by up to 0.2% and shifts atoms by up to 0.02 Å, which is averaged out in the structure that is given.", "Without a U, the gap in r²SCAN of a compound with moments on an open d shell can be several times too narrow."]}, "run_times": {"this_property": ["r²SCAN single point (16 atoms, 120 k-points, spin-polarised, light settings): 10 s on 4 vCPUs (AMD EPYC).", "r²SCAN single point with exchange couplings (16 atoms, 144 k-points, spin-polarised): 14 min on 16 vCPUs (Intel Xeon).", "UppASD, classical Heisenberg Monte Carlo temperature scan with the model's ground state (4 spins and 616 couplings per cell, supercells of some thousands of spins): 4.8 min on 2 vCPUs (AMD EPYC).", "Together these used 3.8 vCPU-hours."]}}